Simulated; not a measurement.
{"formula": "Ag3Br2Cl2", "space_group": "P-1", "property": "plasma frequency and Fermi velocity", "method": {"name": "r²SCAN+rVV10", "program": "The DFT code and BoltzTraP2 26.3.1", "known_error": "In our tests on 28 metals, its plasma frequencies missed the measured ones by 13% in the median and were mostly too high, most of all in the magnets Fe and FeSn, at 1.7 and 2.6 times the measured."}, "notes": ["BoltzTraP2 interpolated the bands from 1816 irreducible k-points. The sums over the Fermi surface are at 300 K, without spin–orbit coupling. The plasma frequency is Drude's, unscreened. All electrons are taken to have one mean free path λ, which isn't calculated. Correlations that make electrons heavier are left out."], "caution": "The crystal's structure or ground state is in some doubt; see the notes after the results.", "structure": {"cell": {"a": 3.971, "b": 6.511, "c": 6.64, "alpha": 99.48, "beta": 94.19, "gamma": 101.14}, "sites": [["Ag", "1a", 0, 0, 0], ["Ag", "2i", 0.2582, 0.4963, 0.7479], ["Br", "2i", 0.1315, 0.2395, 0.373], ["Cl", "2i", 0.3629, 0.7458, 0.1188]], "relaxed_in": "r²SCAN+rVV10", "starting_structure": "a calculated one from the Open Quantum Materials Database"}, "values": {"plasma_frequency_eV": 2.22, "rms_fermi_velocity_1e5_m_per_s": 4.04, "resistivity_times_mean_free_path_1e-16_ohm_m2": 40.5, "lowest_plasma_frequency_eV": 0.33, "highest_plasma_frequency_eV": 3.65, "resistivity_times_mean_free_path_along_best_axis_1e-16_ohm_m2": 14.9, "resistivity_times_mean_free_path_along_worst_axis_1e-16_ohm_m2": null}, "ground_state": {"method": "r²SCAN+rVV10", "program": "dft", "energy_above_hull_meV_per_atom": 0, "magnetic_order": "none"}, "notes_on_the_results": {"notes": ["The plasma frequency is 3.65 eV along [101], 1.13 at 23° from [1−1−1] and 0.33 at 33° from [11−1], with a root mean square of 2.22. On their own k-mesh, these sums have 0.27 states per eV and atom at the Fermi level.", "The resistivity times λ is 14.9 × 10⁻¹⁶ Ω m² along [101], 155 at 23° from [1−1−1] and 1800 at 33° from [110], with a harmonic mean of 40.5. A product of over 999 isn't given as a value, since it is only rough, and the k-mesh's noise can make it far too low.", "The remaining notes are on the crystal's structure and ground state.", "By the formula's charges, there are holes on its Ag or its anions, which r²SCAN+rVV10 may spread too far. So the real crystal may have moments or a gap, as most other salts with such holes do in our calculations."]}, "run_times": {"this_property": ["r²SCAN+rVV10 single point with band energies, 6 runs (7 atoms, 300 k-points): from 7 s (bands at 320 k-points) to 11 s (bands at 908 k-points) on 16 vCPUs (AMD EPYC), summing to 57 s.", "BoltzTraP2, band interpolation and Boltzmann transport, 3 runs (7 atoms, 3 bands): from 2 s (246 irreducible k-points) to 11 s (1,816 irreducible k-points) on 4 vCPUs (Intel Xeon), summing to 16 s.", "Together these used 16 vCPU-minutes."]}}